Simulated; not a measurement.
{"formula": "VPd12Ga3", "space_group": "P4/mmm", "property": "magnetic ground state among collinear orders", "method": {"name": "r²SCAN", "program": "dft", "known_error": "On metals of V to Ni other than oxides and halides in our tests, it told rightly whether a magnet has a net moment or is an antiferromagnet in 82 of 96, made strong magnets' net moments 14% too large on average, and gave moments to 13 of 22 that have no magnetic order. Its competing phases and elements may have used any of our builds. Put on one zero, their energies agreed within 0.13 meV per atom in nine of ten, but about one magnetic run in fifty ended in another state."}, "notes": ["The moments are spins alone, and a site's is that within a sphere whose radius is about 0.4 of its atom's shortest bond.", "Plain r²SCAN's moments in the antiferromagnetic metals that we tested were about right where the measured ones are large, but 1 to 2 μB too high where those are about 2 μB or less. Plain r²SCAN also gives moments, small or large, to many metals that have no magnetic order."], "caution": "Some of these results are doubtful; see the notes after them.", "values": {"magnetic_order": "antiferromagnetic", "kind_of_order_is_decided_in_this_method": true, "net_moment_μB_per_formula_unit": 0.0, "site_moments_μB": {"V": [1.42, -1.42]}, "list_of_orders": [{"order": "the ground state's order (spins opposed in all of the V–V pairs at 3.88 Å and none at 15.52 Å)", "energy_meV_per_magnetic_atom": -33}, {"order": "spins opposed in all of the V–V pairs at 3.88 Å and all at 15.52 Å", "energy_meV_per_magnetic_atom": -32}, {"order": "parallel spins", "energy_meV_per_magnetic_atom": 0}, {"order": "spins opposed in none of the V–V pairs at 3.88 Å and all at 15.52 Å", "energy_meV_per_magnetic_atom": 0.3}]}, "structure": {"cell": {"a": 3.875, "c": 15.566}, "sites": [["V", "1a", 0, 0, 0], ["Pd", "1c", 0.5, 0.5, 0], ["Pd", "1d", 0.5, 0.5, 0.5], ["Pd", "2h", 0.5, 0.5, 0.2477], ["Pd", "4i", 0, 0.5, 0.1222], ["Pd", "4i", 0, 0.5, 0.3743], ["Ga", "1b", 0, 0, 0.5], ["Ga", "2g", 0, 0, 0.2541]], "relaxed_in": "r²SCAN", "starting_structure": "a calculated one from the Alexandria database"}, "ground_state": {"method": "r²SCAN", "program": "dft", "energy_above_hull_meV_per_atom": 31}, "notes_on_the_results": {"notes": ["By their coarse meshes of k-points, the list's energies can be several meV off.", "Spins are opposed in all of the V–V pairs at 3.88 Å and in none at 5.48 Å. The spins form alternating (110) layers, 2.7 Å apart.", "This is the lowest state found from seven collinear starts. The list's distances and energies, per V, are from rougher runs with fewer k-points, on the structure relaxed from parallel spins. With the two compared states relaxed and with the full k-points, this state lies 32 meV per V below parallel spins. The list leaves out further states, from +45 up."]}}